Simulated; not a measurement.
{"formula": "NaSeO2Cl", "space_group": "P2_1/m", "property": "refractive index and optical absorption", "method": {"name": "r²SCAN by independent particles, moved to HSE06's gap, without excitons, local fields, phonons or spin–orbit coupling", "program": "dft", "known_error": "In our tests on 54 crystals with direct gaps over 1.2 eV, it missed the refractive index measured below the gap by 3% on average, while Abbe numbers were about a quarter too high, and absorption near the edge was often only half the measured."}, "notes": ["The onsets share the error of HSE06's gap. In our tests on 150 semiconductors to which it gave 1 to 4 eV, HSE06 missed the measured gap by 0.3 eV on average, and was up to about 1 eV too narrow in ionic ones.", "Coordinates of k are in the reciprocal axes of the conventional cell.", "The remaining notes are on the crystal's structure and ground state.", "The gap in r²SCAN is typically 20 to 30% too narrow, by our tests."], "values": {"refractive_index_at_long_wavelengths": 1.96, "electronic_permittivity": 3.83, "refractive_index_at_589_nm": 2.03, "refractive_index_at_589_nm_by_polarisation": {"at 35° from a": 1.8, "at 21° from c": 2.03, "along b": 2.23}, "birefringence_at_long_wavelengths": 0.353, "birefringence_at_589_nm": 0.428, "abbe_number": 17, "onset_of_direct_absorption_at_1_per_μm_eV": 3.66, "onset_above_band_gap_eV": 0.12, "onset_of_direct_absorption_at_10_per_μm_eV": 3.83, "direct_absorption_at_589_nm_per_μm": 0, "efficiency_of_an_ideal_solar_cell_0.5_μm_thick_by_direct_absorption_percent": 0.7}, "structure": {"cell": {"a": 6.024, "b": 3.979, "c": 7.307, "beta": 104.05}, "sites": [["Na", "2e", 0.2294, 0.25, 0.4652], ["Se", "2e", 0.1333, 0.25, 0.8978], ["Cl", "2e", 0.5624, 0.25, 0.276], ["O", "2e", 0.927, 0.25, 0.046], ["O", "2e", 0.9709, 0.25, 0.6841]], "relaxed_in": "r²SCAN", "starting_structure": "a calculated one from the Alexandria database"}, "ground_state": {"method": "r²SCAN", "program": "dft", "energy_above_hull_meV_per_atom": 63, "magnetic_order": "none"}, "notes_on_the_results": {"notes": ["Every transition is moved up by 0.85 eV, which makes the least direct gap 3.66 eV, as in HSE06. The band gap in HSE06 is 3.53 eV, and without phonons nothing is absorbed between the two.", "The transition across r²SCAN's least direct gap, at a point near k = (0.01, 0.35, 0.49), is weak: its Kane energy 2|p|²/m is 0.80 eV, as a mean over polarisations. The first transition at that point whose mean Kane energy is 1 eV or more lies 1.29 eV higher.", "Some polarisation reaches 1 per μm at 3.66 eV, and at 4.07 eV all of them do, a spread of 0.41 eV. The first polarisation lies along b and the last at 43° from c, 90° apart.", "Up to 11 eV, the mean ε₂, smoothed by 0.1 eV, has 5 peaks, of which the lowest in energy and the most prominent are 1.7 at 4.0 eV, 4.4 at 5.4 eV, 4.1 at 6.9 eV and 4.0 at 7.8 eV."]}, "run_times": {"this_property": ["HSE06 single point with band energies (10 atoms, 64 k-points, bands at 3 k-points): 26 s on 16 vCPUs (Intel Xeon).", "r²SCAN single point with independent-particle optics (10 atoms, 96 k-points, 48-point k-mesh for the optics, 79 bands, k·p interpolation between the k-points): 45 s on 4 vCPUs (Intel Xeon).", "r²SCAN single point with independent-particle optics (10 atoms, 96 k-points, 1 k-point for the optics, 18 empty bands): 17 s on 4 vCPUs (Intel Xeon).", "Together these used 11 vCPU-minutes."]}}